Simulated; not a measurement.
{"formula": "MgMoTeO6", "space_group": "P2_12_12", "property": "point defect", "of": {"defect": "N on O's site", "site": ["O", "4c", 0.2346, 0.1733, 0.2068]}, "method": {"name": "HSE06 supercell at one k-point, with the atoms held where r²SCAN+rVV10 left them after a search in PBEsol, and corrected for its size", "program": "VASP 6.6.1, with our DFT code for the band gap and the permittivities, and pydefect 0.10.1 for the correction", "known_error": "Only two deep acceptors' levels were checked, which were 0.06 and 0.13 eV deeper than measured."}, "notes": ["Charges from +3 to −1 were calculated, in a supercell of 72 atoms whose images lie 10.3 Å apart. There, at one mean-value k-point, away from Γ, VASP relaxed 18 defect structures with PBEsol, and then, with r²SCAN+rVV10, the best at each charge that the defect held. A relaxation stops, often at its first step in the second functional, once it is predicted to gain under 4 meV more in the first or 8 meV in the second, and that gain is counted. One that runs out of steps may have up to 50 meV left. The size correction (after Kumagai and Oba) uses a static permittivity of 6 to 21 by axis. Of three sites it is on the one that is lowest at a charge of −1, by 0.30 and 0.67 eV in PBEsol. Its other charges were started only there, and on another site its levels may differ.", "The remaining notes are on the crystal's structure and ground state.", "In a wide-gap oxide of Ti, V, Nb, Ta, Mo or W, the gap in r²SCAN+rVV10 is typically 0 to 15% below the measured edge of absorption, by our tests."], "caution": "Some of these results are doubtful; see the notes after them.", "values": {"host_band_gap_eV": 4.19, "stable_charges": [3, 2, 1, 0, -1], "further_charges_may_be_stable": true, "transition_levels": [{"charges": "+3/+2", "above_valence_band_eV": 1.14, "below_conduction_band_eV": 3.05}, {"charges": "+2/+1", "above_valence_band_eV": 1.29, "below_conduction_band_eV": 2.9}, {"charges": "+1/0", "above_valence_band_eV": 1.31, "below_conduction_band_eV": 2.88}, {"charges": "0/-1", "above_valence_band_eV": 1.35, "below_conduction_band_eV": 2.84}]}, "structure": {"cell": {"a": 5.02, "b": 5.255, "c": 8.816}, "sites": [["Mg", "2a", 0, 0, 0.0317], ["Mo", "2b", 0, 0.5, 0.6889], ["Te", "2b", 0, 0.5, 0.2465], ["O", "4c", 0.1492, 0.2831, 0.5721], ["O", "4c", 0.2233, 0.671, 0.1065], ["O", "4c", 0.2346, 0.1733, 0.2068]], "relaxed_in": "r²SCAN+rVV10", "starting_structure": "a measured one from the Crystallography Open Database"}, "ground_state": {"method": "r²SCAN+rVV10", "program": "our DFT code", "energy_above_hull_meV_per_atom": 11, "magnetic_order": "none"}, "notes_on_the_results": {"notes": ["VASP then ran HSE06 on five of the defect's structures and on the perfect cell, with the atoms held. Those are the states that were stable in r²SCAN or might become so, and the hybrid hasn't tested any other charge. The valence-band top is the perfect cell's highest level, moved by r²SCAN's step from its k-point to the true top, and the gap of 4.2 eV is HSE06's by our DFT code. These values leave out spin–orbit coupling, which narrows the ground state's gap by 0.03 eV.", "As the Fermi level rises through the gap, the defect's charge goes from +3 to +2, then +1, then 0, then −1. (+3/+2) lies 1.14 eV above the valence-band top and 3.05 eV below the conduction-band bottom. (+2/+1) lies 1.29 eV above the valence-band top and 2.90 eV below the conduction-band bottom. (+1/0) lies 1.31 eV above the valence-band top and 2.88 eV below the conduction-band bottom. (0/−1) lies 1.35 eV above the valence-band top and 2.84 eV below the conduction-band bottom.", "Counting from the valence-band top, the study from r²SCAN+rVV10's energies, in the same gap, has (+3/+1) at 0.99 eV; (+1/0) at 1.24 eV; (0/−1) at 1.39 eV.", "At a charge of −1, it has 1 Mo at 1.83 Å, 1 Te at 1.99 Å and 1 Mg at 2.17 Å, where O had 1 Mo at 1.86 Å, 1 Te at 2.11 Å and 1 Mg at 2.14 Å. At a charge of 0, with one unpaired electron and 61% of the atoms' spin on one N, it has 1 Mo at 1.91 Å, 1 Te at 2.06 Å and 1 Mg at 2.22 Å, where O had 1 Mo at 1.86 Å, 1 Te at 2.11 Å and 1 Mg at 2.14 Å. At a charge of +1, it has 1 Mo at 1.87 Å, 1 Te at 1.93 Å and 1 Mg at 2.25 Å, where O had 1 Mo at 1.86 Å, 1 Te at 2.11 Å and 1 Mg at 2.14 Å, and 3 O atoms have moved 0.6 to 0.8 Å towards the defect's site. At a charge of +2, with one unpaired electron and 85% of the atoms' spin on one N and one O, it has 1 O at 1.30 Å, 1 Mo at 2.03 Å and 1 Te at 2.16 Å, where O had 1 Mo at 1.86 Å, 1 Te at 2.11 Å and 1 Mg at 2.14 Å (of which 1 Mg is now 2.79 Å away), and lies 0.3 Å off the site, and one O atom has moved 1.4 Å towards the defect's site. At a charge of +3, with two unpaired electrons and 82% of the atoms' spin on one N and one O, it has 1 O at 1.24 Å, where O had 1 Mo at 1.86 Å, 1 Te at 2.11 Å and 1 Mg at 2.14 Å (of which 1 Mg is now 2.66 Å away, 1 Mo is now 2.07 Å away and 1 Te is now 2.51 Å away), and lies 0.4 Å off the site, and one O atom has moved 1.2 Å towards the defect's site.", "At a charge of +3, HSE06 leaves a force of 0.7 eV/Å, net of any in the perfect cell, on an atom, so that state might gain up to some tenths of an eV by relaxing.", "At a charge of +3 at least one starting structure didn't settle, or rearranged the whole cell, and is left out.", "No charge more positive than +3 was calculated, though it may reach one, so a level may be missing. Each charge's spin was chosen at a k-point that splits degenerate levels, and in PBEsol unless another came close there, so a higher one may be the true one. Only the nearest neighbours are listed, so longer bonds may be left out.", "The charges +2, +1 and 0 are stable by 0.08 eV at most, which is within this method's error, so they may not all be stable. In such a compound of Mo, HSE06's gap may be too wide as well as too narrow, and the levels' depths err with it."]}, "run_times": {"this_property": ["Our DFT code, r²SCAN single point, 2 runs (18 atoms): 19 s (48 k-points) and 27 s (150 k-points) on 4 vCPUs (AMD EPYC).", "Our DFT code, r²SCAN single point with band energies (18 atoms, 48 k-points, bands at 72 k-points): 12 s on 16 vCPUs (AMD EPYC).", "Our DFT code, r²SCAN single point with band energies, 3 runs (18 atoms): from 19 s (48 k-points, bands at 27 k-points) to 22 s (72 k-points, bands at 4 k-points) on 4 vCPUs (AMD EPYC), summing to 63 s.", "Our DFT code, HSE06 single point with band energies (18 atoms, 24 k-points, bands at 6 k-points): 81 s on 16 vCPUs (AMD EPYC).", "Our DFT code, r²SCAN DFPT Γ-point phonons, permittivity and Born charges with their ground state (18 atoms, 48 k-points, further k-points of its own for the field's response): 58 s on 16 vCPUs (AMD EPYC).", "pydefect, finite-size charge corrections, 23 runs: 2 to 3 s each on 4 vCPUs, summing to 50 s.", "Its runs, timed or not, include those on the perfect crystal, and the semilocal search for the defect's structures."]}}